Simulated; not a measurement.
{"material": "amorphous B₅₄Al₂₈Mg₁₃Si₅ oxynitride with 25% N", "family": "silicate glasses and oxynitrides", "design": {"base": "B", "second": "Al", "second_percent": 28, "third": "Si", "third_percent": 5, "fourth": "Mg", "fourth_percent": 13, "nitrogen": 25}, "nominal_atomic_percent": {"Al": 12.19, "B": 23.5, "Mg": 5.66, "N": 14.12, "O": 42.36, "Si": 2.18}, "method": "One cell of this glass, which learned potentials quenched from the melt and DFT then relaxed. One cell's values scatter about the glass's. Springs kept the hot anions from pairing. So fast a quench leaves more disorder than a real glass has, and the composition may really crystallise or unmix. VASP then calculated the cells in r²SCAN+rVV10 at one k-point, without spin. A cell counts as relaxed if no force is over 0.15 eV/Å. A learned potential proposes how the ions follow a strain or a field, and directions in which it slides are pinned. That can leave one cell's modulus a fifth too high. The moduli are Voigt's averages, an upper bound. Neighbours are counted within 1.32 times the cation's usual distance to its three nearest anions, and their means are over the cations. The mean bond length averages each kind of bond's median. The formation energy is from the elements' crystals and molecules, whose runs had their own cutoff and k-meshes, with no correction. The electrons' responses are plain r²SCAN's. The spectrum is of independent electrons on a finer mesh, with the empty bands raised by HSE06's shift. Tauc's line is fitted where α is 30,000 to 200,000 per cm, and no gap is given where it ends well below the cells' lowest transitions. The index is at 633 nm, from ε∞ in a finite field, with that spectrum's dispersion.", "check_against_measurements": {"summary": "Against measurements on dense films and bulk glasses of oxides and oxynitrides, this method's mean error, and its root-mean-square error in a change, were: density 1% low and 5% (45 cases); Young's modulus 18% low and 21% (29 cases); index 1% high and 3% (34 cases); dielectric constant κ 3% low and 37% (76 cases); Tauc gap 13% low and 23% (31 cases, and 1 with no value). Over amorphous materials of all sorts, they were 1% high and 2% for 50 bond lengths, and 1% high and 13% for 53 coordination numbers. No formation energy or thermal conductivity was compared.", "properties": {"density": {"bar": "met", "least_change_taken_as_resolved": "12%"}, "Young's modulus": {"bar": "missed, with an error in a change of 21% (23% among films), against a bar of 11% and 64% for predicting no change", "least_change_taken_as_resolved": "26%"}, "refractive index": {"bar": "missed, with an error in a change of 4.1% among films, against a bar of 3.5% and 19% for predicting no change", "least_change_taken_as_resolved": "7%"}, "dielectric constant κ": {"bar": "missed, with an error in a change of 37% (45% among films), against a bar of 15% and 90% for predicting no change", "least_change_taken_as_resolved": "57%"}, "Tauc gap": {"bar": "missed, with an error in a change of 23%, against a bar of 9% and 39% for predicting no change", "least_change_taken_as_resolved": "26%"}, "mean bond length": {"bar": "missed, with an error in a change of 2.7% among films, against a bar of 2% and 22% for predicting no change", "least_change_taken_as_resolved": "4%"}, "mean coordination number": {"bar": "missed, with an error in a change of 13% (15% among films), against a bar of 10% and 69% for predicting no change", "least_change_taken_as_resolved": "17%"}}}, "atoms_in_the_cell": {"Al": 12, "B": 23, "Mg": 6, "N": 15, "O": 42, "Si": 3}, "density_g_per_cm3": 2.395, "youngs_modulus_gpa": 97.705, "mean_coordination": 3.727, "mean_bond_length_angstrom": 1.695, "formation_energy_ev_per_atom": -2.323, "static_dielectric_constant": 5.642, "refractive_index": 1.649, "tauc_gap_ev": 4.616, "bulk_modulus_gpa": 69.57, "shear_modulus_gpa": 38.59, "electronic_dielectric_constant": 2.668, "hse06_gap_between_levels_at_gamma_ev": 4.706, "failures": [], "structure_from_the_learned_potential": {"cubic_cell_side_angstrom": 10.544, "positions_angstrom": {"Al": [[8.086, 4.0, 10.088], [6.264, 3.83, 1.286], [8.921, 6.704, 8.955], [3.664, 6.235, 7.52], [0.75, 9.029, 4.78], [2.191, 4.225, 9.242], [5.275, 2.062, 5.846], [3.48, 7.623, 2.83], [10.365, 5.275, 0.933], [8.739, 9.969, 2.827], [0.327, 10.461, 6.972], [2.562, 1.039, 5.896]], "B": [[7.705, 0.994, 5.024], [0.205, 7.782, 0.536], [9.718, 10.088, 0.543], [3.613, 10.07, 9.713], [8.169, 4.934, 2.967], [6.234, 5.972, 9.711], [2.405, 2.061, 3.227], [4.562, 2.765, 3.099], [6.25, 9.993, 6.299], [8.129, 1.425, 0.483], [3.42, 3.628, 7.123], [5.711, 4.632, 6.421], [9.363, 4.355, 7.636], [4.466, 7.818, 10.417], [5.009, 8.701, 8.114], [2.92, 9.128, 1.238], [1.371, 3.227, 1.127], [0.012, 8.974, 9.114], [3.558, 1.858, 8.503], [9.126, 8.108, 6.348], [0.819, 9.324, 2.352], [9.06, 0.415, 8.925], [4.391, 0.518, 3.756]], "Mg": [[5.295, 5.475, 3.801], [7.643, 1.928, 7.689], [9.879, 6.007, 4.385], [0.894, 3.218, 5.883], [1.111, 6.953, 8.115], [6.849, 7.207, 6.603]], "N": [[7.637, 2.728, 0.792], [8.816, 0.401, 1.25], [3.785, 2.197, 7.046], [3.795, 1.542, 2.923], [4.391, 4.659, 7.008], [4.392, 8.874, 9.408], [3.743, 7.978, 1.063], [1.633, 2.598, 2.208], [0.973, 4.054, 0.112], [10.397, 7.649, 9.674], [6.703, 0.808, 6.075], [2.214, 9.078, 2.534], [0.034, 9.081, 1.167], [9.841, 10.086, 9.676], [6.619, 3.487, 6.496]], "O": [[9.224, 0.619, 7.602], [2.085, 3.958, 7.397], [5.176, 7.581, 3.488], [0.874, 7.347, 4.399], [1.07, 1.489, 6.862], [6.391, 4.671, 10.203], [2.63, 5.957, 8.947], [0.866, 9.114, 8.079], [7.517, 8.669, 2.827], [2.833, 10.132, 0.297], [6.047, 5.706, 5.639], [6.931, 5.032, 2.434], [6.351, 8.924, 5.4], [1.792, 9.972, 5.742], [4.911, 7.51, 7.456], [8.654, 3.568, 8.499], [8.981, 5.474, 10.39], [5.229, 6.675, 10.244], [5.117, 3.105, 4.327], [8.627, 8.025, 7.631], [7.126, 6.395, 8.764], [9.413, 5.137, 2.473], [8.184, 10.54, 4.336], [3.29, 2.827, 9.408], [4.75, 3.689, 2.093], [8.716, 7.168, 5.477], [3.161, 6.172, 3.854], [9.918, 5.565, 7.883], [4.202, 0.572, 5.129], [2.002, 2.102, 4.553], [8.206, 2.244, 4.71], [2.34, 6.742, 6.43], [8.214, 4.788, 4.362], [0.955, 4.935, 4.933], [9.408, 3.805, 6.345], [0.635, 6.753, 1.282], [9.973, 9.142, 5.977], [10.521, 9.771, 3.384], [5.772, 9.712, 7.561], [8.068, 1.161, 9.568], [5.308, 10.172, 3.249], [3.638, 0.524, 8.785]], "Si": [[6.184, 8.848, 3.699], [1.927, 6.204, 4.933], [7.98, 3.634, 5.47]]}}, "structure_relaxed_by_dft": {"cubic_cell_side_angstrom": 10.531, "positions_angstrom": {"Al": [[8.078, 3.987, 10.094], [6.225, 3.838, 1.287], [8.902, 6.705, 8.959], [3.648, 6.242, 7.496], [0.748, 9.014, 4.77], [2.2, 4.231, 9.239], [5.266, 2.045, 5.837], [3.499, 7.629, 2.836], [10.361, 5.278, 0.931], [8.748, 9.971, 2.841], [0.312, 10.446, 6.956], [2.557, 1.033, 5.883]], "B": [[7.694, 0.988, 5.031], [0.225, 7.791, 0.542], [9.728, 10.098, 0.555], [3.604, 10.055, 9.693], [8.158, 4.926, 2.949], [6.214, 5.956, 9.687], [2.394, 2.033, 3.197], [4.553, 2.76, 3.094], [6.237, 9.971, 6.291], [8.114, 1.43, 0.507], [3.402, 3.627, 7.108], [5.692, 4.62, 6.407], [9.36, 4.358, 7.64], [4.44, 7.795, 10.397], [4.995, 8.685, 8.105], [2.932, 9.129, 1.249], [1.36, 3.182, 1.104], [0.004, 8.98, 9.109], [3.562, 1.86, 8.484], [9.108, 8.095, 6.338], [0.85, 9.34, 2.352], [9.036, 0.425, 8.919], [4.395, 0.507, 3.749]], "Mg": [[5.289, 5.488, 3.796], [7.609, 1.926, 7.695], [9.864, 5.99, 4.369], [0.882, 3.207, 5.865], [1.098, 6.943, 8.11], [6.843, 7.181, 6.608]], "N": [[7.604, 2.723, 0.825], [8.817, 0.414, 1.272], [3.78, 2.201, 7.027], [3.805, 1.532, 2.91], [4.361, 4.661, 6.965], [4.361, 8.851, 9.39], [3.749, 7.97, 1.073], [1.592, 2.507, 2.172], [0.97, 4.044, 0.111], [10.372, 7.656, 9.673], [6.683, 0.799, 6.068], [2.243, 9.091, 2.558], [0.094, 9.104, 1.156], [9.83, 10.096, 9.671], [6.607, 3.481, 6.503]], "O": [[9.197, 0.62, 7.587], [2.061, 3.948, 7.403], [5.196, 7.571, 3.471], [0.854, 7.333, 4.384], [1.06, 1.486, 6.842], [6.379, 4.655, 10.188], [2.627, 5.958, 8.933], [0.856, 9.107, 8.067], [7.552, 8.651, 2.827], [2.839, 10.132, 0.3], [6.048, 5.694, 5.621], [6.916, 5.043, 2.423], [6.357, 8.893, 5.399], [1.789, 9.956, 5.731], [4.912, 7.489, 7.445], [8.655, 3.56, 8.505], [8.967, 5.473, 10.382], [5.196, 6.647, 10.216], [5.134, 3.069, 4.321], [8.615, 8.018, 7.625], [7.113, 6.384, 8.744], [9.407, 5.137, 2.46], [8.182, 10.52, 4.348], [3.321, 2.847, 9.386], [4.711, 3.729, 2.12], [8.702, 7.137, 5.474], [3.171, 6.183, 3.864], [9.91, 5.571, 7.888], [4.19, 0.548, 5.124], [2.01, 2.103, 4.537], [8.199, 2.239, 4.722], [2.315, 6.742, 6.419], [8.217, 4.76, 4.344], [0.959, 4.917, 4.91], [9.396, 3.815, 6.346], [0.651, 6.753, 1.289], [9.955, 9.129, 5.957], [10.516, 9.77, 3.38], [5.756, 9.701, 7.556], [8.038, 1.168, 9.568], [5.345, 10.169, 3.254], [3.628, 0.524, 8.763]], "Si": [[6.209, 8.833, 3.696], [1.918, 6.199, 4.921], [7.968, 3.634, 5.473]]}}, "run_times": ["melt and quench on the learned potential PET-MAD-S 1.6 (with VASP's single points, to correct its pressure), 6 runs (99 to 101 atoms): 3,259 to 6,278 s each on 4 vCPUs (AMD EPYC, Intel Xeon).", "r²SCAN+rVV10 relaxation in VASP, 6 runs (99 to 101 atoms): 287 to 487 s each on 16 vCPUs (AMD EPYC, Intel Xeon).", "r²SCAN response to a field in VASP, 4 runs (99 to 101 atoms): 779 to 945 s each on 16 vCPUs (AMD EPYC).", "r²SCAN+rVV10 force constants in VASP, 4 runs (99 to 101 atoms): 379 to 847 s each on 16 vCPUs (AMD EPYC, Intel Xeon).", "r²SCAN+rVV10 elastic constants in VASP, 6 runs (99 to 101 atoms): 561 to 935 s each on 16 vCPUs (AMD EPYC, Intel Xeon).", "HSE06 levels in VASP, 4 runs (99 to 101 atoms): 73 to 142 s each on 16 vCPUs (AMD EPYC, Intel Xeon).", "r²SCAN optical spectrum in VASP, 4 runs (99 to 101 atoms): 317 to 605 s each on 16 vCPUs (AMD EPYC, Intel Xeon)."]}